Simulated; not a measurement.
{"material": "amorphous C₄₈B₄₂Si₁₀ at 2.847 g/cm³", "nominal_atomic_percent": {"B": 42.0, "C": 48.0, "Si": 10.0}, "how_its_cells_were_made": "Learned potentials (NEPs) cooled 6 melts of about 100 atoms (starting temperature 3900 to 4200 K) at 8.5 to 34 K/ps, at the stated density. Of several coolings of each, the amorphous one of lowest energy was annealed by the learned potential PET-MAD. The amorphous ones were 6 from the NEP fitted to PBEsol. VASP, in r²SCAN+rVV10 without spin, then relaxed each glass's atoms at 0 K. Springs hindered gas molecules from forming while it was hot. The density is an input. So fast a quench leaves far more dangling bonds than a real film has, and the composition may really crystallise or unmix.", "cell": "Number 2 of 6. One cell's values scatter about the glass's.", "atoms_in_the_cell": {"B": 42, "C": 48, "Si": 10}, "structure": {"method": "A learned potential's quench, last relaxed in r²SCAN+rVV10 by our DFT code.", "cubic_cell_side_angstrom": 9.145, "positions_angstrom": {"B": [[3.83, 3.32, 4.51], [2.17, 1.07, 7.61], [2.96, 7.94, 6.39], [3.76, 6.05, 1.19], [4.1, 5.66, 7.01], [5.57, 4.14, 2.87], [6.23, 6.11, 8.89], [8.15, 4.55, 6.1], [3.74, 3.57, 8.72], [8.34, 2.69, 2.08], [5.12, 2.73, 0.65], [2.22, 5.97, 8.81], [0.2, 0.45, 9.05], [4.19, 5.97, 3.91], [0.02, 5.38, 7.5], [8.34, 4.63, 2.17], [5.0, 8.7, 1.83], [0.37, 4.77, 3.62], [3.14, 3.13, 6.36], [4.47, 1.25, 7.89], [7.42, 3.45, 9.1], [1.95, 4.77, 4.29], [5.17, 8.12, 4.77], [0.35, 0.4, 5.28], [6.58, 0.05, 4.24], [5.45, 8.03, 7.1], [3.14, 1.41, 1.26], [3.39, 3.45, 2.08], [0.92, 6.97, 4.88], [1.4, 4.39, 5.81], [3.82, 1.01, 5.53], [1.86, 5.51, 2.69], [7.09, 8.21, 0.1], [6.45, 6.06, 1.57], [6.16, 4.77, 4.62], [6.68, 5.67, 7.3], [6.62, 1.05, 0.9], [0.26, 2.4, 7.09], [5.3, 4.44, 0.05], [5.29, 1.97, 3.29], [3.41, 8.2, 8.58], [2.3, 8.31, 1.29]], "C": [[2.28, 8.68, 7.64], [5.85, 8.2, 3.09], [2.3, 3.39, 4.95], [6.71, 1.47, 3.56], [0.34, 5.88, 2.43], [7.43, 8.19, 3.34], [8.88, 3.31, 3.44], [8.0, 5.95, 6.68], [0.32, 3.97, 6.79], [3.74, 8.63, 5.24], [4.05, 4.1, 7.13], [4.91, 2.98, 2.16], [1.96, 6.0, 5.43], [0.78, 6.29, 8.41], [2.95, 7.13, 0.48], [3.85, 2.01, 9.13], [0.91, 1.75, 8.38], [0.73, 8.61, 1.13], [9.11, 6.37, 3.81], [6.0, 1.87, 7.64], [7.38, 6.83, 0.67], [7.76, 6.9, 4.01], [7.52, 1.4, 2.19], [4.16, 1.83, 4.29], [2.19, 2.44, 1.95], [6.41, 8.59, 5.87], [2.9, 4.86, 1.73], [8.67, 1.55, 5.98], [6.84, 5.02, 2.64], [6.52, 2.18, 9.04], [2.96, 6.41, 6.43], [6.92, 3.83, 5.52], [8.6, 3.66, 0.91], [8.13, 8.93, 8.3], [1.03, 0.61, 3.9], [5.71, 8.89, 0.48], [5.4, 6.89, 3.77], [3.46, 0.0, 1.98], [6.62, 6.02, 3.87], [4.8, 8.88, 8.31], [5.15, 5.76, 0.82], [5.39, 6.51, 7.35], [0.37, 8.12, 5.77], [3.19, 1.68, 6.7], [6.58, 4.52, 8.33], [4.71, 4.53, 4.16], [2.64, 6.13, 3.95], [2.56, 4.51, 0.21]], "Si": [[8.85, 0.07, 2.59], [0.6, 7.94, 7.58], [7.76, 2.5, 4.66], [1.23, 3.13, 0.48], [5.78, 3.48, 6.91], [7.83, 7.43, 5.72], [2.9, 0.27, 3.73], [1.36, 2.38, 3.58], [0.04, 6.85, 0.86], [7.28, 0.76, 6.95]]}}, "density": {"method": "It's an input.", "g_per_cm3": 2.85}, "pressure": {"method": "The static pressure at that density, in r²SCAN+rVV10 by our DFT code.", "known_error": "It was within 1.5 GPa of VASP's in 19 films. It depends on the quench, and isn't a prediction of a deposited film's stress.", "caution": "Some of these results are doubtful; see the notes after them.", "gpa": 14.2, "notes_on_the_results": {"caution": ["At this density the quenched network is strongly compressed, so the values below aren't those of a film that is free of stress."]}}, "thermal_conductivity": {"method": "Calculated by the harmonic theory of Allen and Feldman, in r²SCAN+rVV10 without spin, by our plane-wave PAW DFT code. That relaxed the cell's atoms again at its volume, to 0.003 eV/Å, and found its force constants by perturbation theory, at 500 eV and the k-point (¼, ¼, ¼). They were interpolated to 4×4×4 wavevectors. The long-ranged forces of the Born charges are left out in this cell, where the filled and empty levels at that k-point, which may be a defect's, lie within 0.5 eV, and the levels there are smeared by 0.05 eV. A mode's diffusivity sums its couplings to the others by the heat flux, and we gave that sum's delta function a Gaussian's standard deviation of 2.3 meV, which is four spacings of the lower half of the modes. The modes have Bose–Einstein statistics, and the structure is frozen at every temperature. Anharmonicity, the long free paths of sound waves, any electrons' heat and a film's interfaces are left out.", "known_error": "It failed its check, and can read far too low. For 17 films of silicon nitride, silicon and carbon at room temperature, it gave a median 0.7 of the measured value, and 0.4 to 1.0 for eight in ten. It told them apart no better than one constant does. Hydrogenated silicon came out at a third of the measured value, and a bulk diamond-like carbon at under a tenth. Three carbon films read 0.8 to 1.5 at room temperature, and 0.4 to 0.9 at 100 K.", "cautions": ["Some of these results are doubtful; see the notes after them."], "at_300_k_w_per_m_k": 1.74, "along_x_y_and_z_at_300_k_w_per_m_k": [1.78, 1.97, 1.49], "by_temperature_w_per_m_k": {"100 K": 0.489, "150 K": 0.881, "200 K": 1.23, "250 K": 1.52, "300 K": 1.74, "400 K": 2.06, "500 K": 2.26, "600 K": 2.38}, "notes_on_the_results": {"cautions": ["In this cell, halving or doubling the Gaussian changes the value at 300 K by 11%.", "In this cell, halving or doubling the Gaussian changes the value at 100 K by 31%."]}}, "run_times": ["r²SCAN+rVV10 relaxation, perturbation theory and Allen–Feldman sums in our DFT code (100 atoms): 302 s on 16 vCPUs (AMD EPYC)."]}